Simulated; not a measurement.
{"formula": "RbMn3Sb5", "space_group": "P6/mmm", "property": "electric field gradients and quadrupole couplings", "method": {"name": "r²SCAN+rVV10", "program": "dft", "known_error": "In our tests on 74 crystals, none a known magnet or with a U, 83 quadrupole couplings lay typically 10% from the measured ones, but small ones can be far off, and in four salts with nearly degenerate d orbitals Fe's Mössbauer splittings were mostly 1.6 to 3 times too large."}, "notes": ["The gradients are for atoms at rest. Vzz is the tensor's principal value of largest size. A coupling is the size of eQVzz/h, for the isotope's tabulated quadrupole moment Q (Stone, IAEA, INDC(NDS)-0833, 2021). A site's number counts its element's sites in the structure's order.", "Spin–orbit coupling is left out, which can move the gradients at and beside Sb. In our tests it moved some heavy elements' by next to nothing, and Bi's in Bi₂Se₃ by over half.", "The gradients are those of the magnetic state, whose order, uneven filling of the orbitals or slight distortion can give a site a gradient or an asymmetry that the structure's symmetry forbids. Where it makes a site's atoms differ, the largest is given. An NQR line leaves out the hyperfine field of that order, which would split it.", "The remaining notes are on the crystal's structure and ground state.", "r²SCAN+rVV10 can give a metal moments that are too large, or that the real one lacks, and can choose the wrong order.", "r²SCAN's large moments on Mn made several metals' volumes over 5% too large in our tests."], "caution": "Some of these results are doubtful; see the notes after them.", "values": {"sites": {"Rb": {"Vzz_1e21_V_per_m2": 0.42, "asymmetry": 0.0, "isotope": "87Rb", "quadrupole_coupling_size_MHz": 1.35, "highest_NQR_line_MHz": 0.673}, "Mn": {"Vzz_1e21_V_per_m2": -5.5, "asymmetry": 0.2, "isotope": "55Mn", "quadrupole_coupling_size_MHz": 43.9, "highest_NQR_line_MHz": 13.1}, "Sb1": {"Vzz_1e21_V_per_m2": 14.1, "asymmetry": 0.0, "Vzz_axis": "along c", "isotope": "121Sb", "quadrupole_coupling_size_MHz": 185, "highest_NQR_line_MHz": 55.6}, "Sb2": {"Vzz_1e21_V_per_m2": -29.1, "asymmetry": 0.0, "Vzz_axis": "along c", "isotope": "121Sb", "quadrupole_coupling_size_MHz": 381, "highest_NQR_line_MHz": 114}}}, "structure": {"cell": {"a": 5.478, "c": 9.02}, "sites": [["Rb", "1a", 0, 0, 0], ["Mn", "3g", 0.5, 0, 0.5], ["Sb", "1b", 0, 0, 0.5], ["Sb", "4h", "1/3", "2/3", 0.2523]], "relaxed_in": "r²SCAN+rVV10", "starting_structure": "a calculated one from the Open Quantum Materials Database"}, "ground_state": {"method": "r²SCAN+rVV10", "program": "dft", "energy_above_hull_meV_per_atom": 72, "magnetic_order": "antiferromagnetic", "kind_of_order_is_decided_in_this_method": false}, "notes_on_the_results": {"notes": ["At Sb1, a coarser mesh of k-points changes the gradient by 9%.", "By Löwdin's projections, Sb1's p orbital along the axis of Vzz holds 1.15 electrons, and the two across it 1.24 each on average; Sb2's p orbital along the axis of Vzz holds 1.39 electrons, and the two across it 1.07 each on average. These counts move charge from anions to cations, so they compare only between sites with like neighbours, and to about 0.03 electron. In our tests such counts followed large changes of a gradient, but not always those of about 10%.", "At Rb and Mn, a coarser mesh of k-points may change the gradient by up to a quarter, or by 0.04 × 10²¹ V/m² where it is small.", "The remaining notes are on the crystal's structure and ground state.", "The magnetic order is undecided, since the lowest states are too close to rank with confidence."]}, "run_times": {"this_property": ["r²SCAN+rVV10 single point with electric field gradients, 2 runs (18 atoms, spin-polarised): 33 s (243 k-points) and 68 s (576 k-points) on 16 vCPUs (Intel Xeon).", "r²SCAN+rVV10 single point (18 atoms, 243 k-points, spin-polarised): 63 s on 16 vCPUs (Intel Xeon).", "Together these used 44 vCPU-minutes."]}}